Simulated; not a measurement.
{"formula": "BaTiOF4", "space_group": "Pbcm", "property": "core-level shift in X-ray photoemission", "of": {"line": "F 1s", "reference": "LiF, in space group 225"}, "method": {"name": "r²SCAN without spin–orbit coupling, with a core electron taken out of one atom in a supercell of 112 atoms, and the valence electrons relaxed (ΔSCF). Our own script subtracts the reference crystal's result", "program": "VASP 6.6.1, with our DFT code and pydefect 0.10.1 for a charged supercell's images", "known_error": "We have set no line of F against a measurement. Counted from the valence band's top, O's line in four ionic oxides came out 1.1 to 1.4 eV too high in our tests, and any such error in the reference's line makes this shift too low, unless this crystal shares it."}, "notes": ["The hole leaves the supercell charged. The screening part includes a correction of +0.57 eV for its periodic images, with the electrons' permittivity of 2.7 to 3.4 that our DFT code gives in r²SCAN.", "Counted from the valence band's top, as the known error's measurements of such crystals are too, a shift tells as much of that top as of the atom's charge. Counted from the Fermi level, as most spectra are, the line would lie higher by up to that top's real distance from the conduction band. The top is r²SCAN's, whose error differs between kinds of state, so a small shift between two crystals with unlike tops may be the functional's.", "The reference is counted from its valence band's top, so the shift is higher than it would be from its Fermi level, by up to its gap. The reference's hole is corrected for its periodic images, and that is subtracted with it.", "The sites of F are numbered as the structure lists them, and a value without a site is the mean over its atoms.", "A positive shift is a higher binding energy than the reference's. The initial-state part is from the level's depth in the ground state, and the screening part is positive where the hole is screened less well than in the reference. Satellites, vibrations and surfaces are left out.", "The level's depth is from the crystal's own cell, and the screening part from two runs of the supercell with the same settings, with the hole and without. There the hole's atom is a species of its own, and the others may have softer PAW files.", "The reference was calculated at its measured structure.", "The remaining notes are on the crystal's structure and ground state.", "In a wide-gap oxide of Ti, V, Nb, Ta, Mo or W, the gap in r²SCAN is typically 0 to 15% below the measured edge of absorption, by our tests."], "structure": {"cell": {"a": 5.152, "b": 13.741, "c": 5.532}, "sites": [["Ba", "4d", 0.2415, 0.0932, 0.25], ["Ti", "4d", 0.186, 0.8232, 0.25], ["O", "4c", 0.9533, 0.25, 0], ["F", "4d", 0.1023, 0.4134, 0.25], ["F", "4d", 0.4905, 0.2647, 0.25], ["F", "8e", 0.3188, 0.5816, 0.5126]], "relaxed_in": "r²SCAN", "starting_structure": "a measured one from the Crystallography Open Database"}, "values": {"binding_energy_shift_eV": 0.16, "initial_state_part_eV": 1.51, "screening_part_eV": -1.35, "binding_energy_shift_by_site_eV": {"F1": 0.22, "F2": 0.27, "F3": 0.07}, "initial_state_part_by_site_eV": {"F1": 1.59, "F2": 1.72, "F3": 1.36}, "screening_part_by_site_eV": {"F1": -1.37, "F2": -1.45, "F3": -1.3}, "counted_from": "the valence band's top", "reference_counted_from": "the valence band's top"}, "ground_state": {"method": "r²SCAN", "program": "our DFT code", "energy_above_hull_meV_per_atom": 0, "magnetic_order": "none"}, "notes_on_the_results": {"notes": ["Only the shift is given, since we have no measured line of the reference to set a scale."]}, "run_times": {"this_property": ["Our DFT code, r²SCAN DFPT permittivity and Born charges with their ground state (28 atoms, 24 k-points, further k-points of its own for the field's response): 29 s on 16 vCPUs (AMD EPYC).", "Our DFT code, r²SCAN DFPT permittivity and Born charges with their ground state (2 atoms, 8×8×8 k-mesh, further k-points of its own for the field's response): 19 s on 4 vCPUs (Intel Xeon).", "pydefect, image-charge correction, 2 runs: 2 s each on 4 vCPUs (AMD EPYC).", "Its runs, timed or not, include those on its reference."]}}